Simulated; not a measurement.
{"formula": "Ca2BiVO6", "space_group": "Cmc2_1", "property": "point defect", "of": {"defect": "Sn on Bi's site"}, "method": {"name": "HSE06 supercell at one k-point, with the atoms held where r²SCAN left them after a search in PBEsol, and corrected for its size", "program": "VASP 6.6.1, with our DFT code for the band gap and the permittivities, and pydefect 0.10.1 for the correction", "known_error": "Twenty donors' levels were 0.13 eV from measured ones on average, but the eight deeper than 0.1 eV were 0.3 off and the worst 1.2."}, "notes": ["Charges from +1 to −1 were calculated, in a supercell of 80 atoms whose images lie 10.5 Å apart. There, at one mean-value k-point, away from Γ, VASP relaxed nine defect structures with PBEsol, and then, with r²SCAN, the best at each charge that the defect held. A relaxation stops, often at its first step in the second functional, once it is predicted to gain under 4 meV more in the first or 8 meV in the second, and that gain is counted. One that runs out of steps may have up to 50 meV left. The size correction (after Kumagai and Oba) uses a static permittivity of 9.9 to 15.7 by axis.", "VASP then ran HSE06 on three of the defect's structures and on the perfect cell, with the atoms held. Those are the states that were stable in r²SCAN or might become so, and the hybrid hasn't tested any other charge. The valence-band top is the perfect cell's highest level, moved by r²SCAN's step from its k-point to the true top, and the gap of 4.2 eV is HSE06's by our DFT code. These values leave out spin–orbit coupling, which hardly changes the ground state's gap.", "Only the nearest neighbours are listed, so longer bonds may be left out."], "caution": "Some of these results are doubtful; see the notes after them.", "values": {"host_band_gap_eV": 4.2, "stable_charges": [1, 0, -1], "transition_levels": [{"charges": "+1/0", "above_valence_band_eV": 2.2, "below_conduction_band_eV": 2.01}, {"charges": "0/-1", "above_valence_band_eV": 2.28, "below_conduction_band_eV": 1.93}]}, "structure": {"cell": {"a": 8.877, "b": 11.937, "c": 5.545}, "sites": [["Ca", "8b", 0.1965, 0.1064, 0], ["Bi", "4a", 0, 0.4099, 0.0139], ["V", "4a", 0, 0.1836, 0.4523], ["O", "4a", 0, 0.0534, 0.3216], ["O", "4a", 0, 0.1825, 0.7621], ["O", "8b", 0.1525, 0.496, 0.7532], ["O", "8b", 0.1559, 0.2475, 0.3343]], "relaxed_in": "r²SCAN", "starting_structure": "a calculated one from the Materials Project"}, "ground_state": {"method": "r²SCAN", "program": "our DFT code", "energy_above_hull_meV_per_atom": 0, "magnetic_order": "none"}, "notes_on_the_results": {"notes": ["As the Fermi level rises through the gap, the defect's charge goes from +1 to 0, then −1. (+1/0) lies 2.20 eV above the valence-band top and 2.01 eV below the conduction-band bottom. (0/−1) lies 2.28 eV above the valence-band top and 1.93 eV below the conduction-band bottom.", "Counting from the valence-band top, the study from r²SCAN's energies, in the same gap, has (+1/0) at 2.05 eV; (0/−1) at 2.23 eV.", "At a charge of −1, it has 4 O at 2.23 Å, where Bi had 4 O at 2.20 to 2.23 Å. At a charge of 0, with one unpaired electron and 50% of the atoms' spin on one Sn, it has 4 O at 2.10 Å, where Bi had 4 O at 2.20 to 2.23 Å. At a charge of +1, it has 5 O at 2.02 to 2.10 Å, where Bi had 4 O at 2.20 to 2.23 Å, and lies 0.4 Å off the site, and one O atom has moved 0.9 Å towards the defect's site.", "The charge 0 is stable by only 0.04 eV, which is within this method's error, so it may not be stable at all. In such a compound of Bi and V, HSE06's gap may be too wide as well as too narrow, and the levels' depths err with it.", "The remaining notes are on the crystal's structure and ground state.", "Without spin–orbit coupling, a wide gap in r²SCAN of an oxide of Bi is typically within about 10% of the measured edge of absorption."]}, "run_times": {"this_property": ["Our DFT code, r²SCAN single point (20 atoms, 36 k-points): 10 s on 4 vCPUs (AMD EPYC 9R45).", "Our DFT code, HSE06 single point with band energies (20 atoms, 36 k-points, bands at 4 k-points): 1.8 min on 16 vCPUs (AMD EPYC).", "Our DFT code, r²SCAN single point with band energies (20 atoms, 64 k-points, bands at 4 k-points): 21 s on 4 vCPUs (Intel Xeon 6975P-C).", "Our DFT code, r²SCAN DFPT Γ-point phonons, permittivity and Born charges with their ground state (20 atoms, 36 k-points, further k-points of its own for the field's response): 6 s on one H100 GPU.", "pydefect, finite-size charge corrections, 10 runs: 2 to 3 s each on 4 vCPUs (AMD EPYC), summing to 28 s.", "Its runs, timed or not, include those on the perfect crystal, and the semilocal search for the defect's structures."]}}